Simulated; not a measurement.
{"formula": "InSeF", "space_group": "C2/m", "property": "Seebeck coefficient against doping and temperature", "of": {"carriers": "holes"}, "method": {"name": "Boltzmann equation at a constant relaxation time, on HSE06's bands with spin–orbit coupling, as our own script fitted them to its levels and r²SCAN's", "program": "The DFT code and BoltzTraP2 26.3.1", "known_error": "In our only tests with gaps over 1 eV in r²SCAN, on three oxides and TiCoSb, whose gaps reach 2.2 eV, it fell short of all 14 measured coefficients, typically by a third."}, "notes": ["BoltzTraP2 interpolated the bands from 673 k-points that symmetry leaves distinct, and misses further points near the edges by about 1 meV.", "Each mass is that of one parabolic band with as many holes and the same conductivity or Seebeck coefficient.", "While one sign of carrier conducts, the coefficient depends on how the relaxation time changes with energy, and not on its length. The second set of values has scattering in proportion to the density of states, which in doped crystals missed measurements by more, nearly always falling short, and sometimes had the wrong sign.", "The highest power factor is sought among the dopings of 10¹⁷ to 10²¹ per cm³ that give the coefficient the carriers' own sign, and leave the Fermi level within 0.5 eV of the gap.", "Doping only moves the Fermi level in the static crystal's bands, which is crude at 10²¹ per cm³. Phonon drag and polarons are left out, and whether the crystal can be so doped or so heated isn't calculated.", "The remaining notes are on the crystal's structure and ground state.", "The gap in r²SCAN+rVV10 is typically 20 to 30% too narrow, by our tests."], "caution": "Some of these results are doubtful; see the notes after them.", "values": {"net_doping_per_cm3": [1e+18, 1e+19, 1e+20, 1e+21], "seebeck_coefficient_microvolt_per_K": {"300 K": [566, 369, 185, 50], "600 K": [656, 458, 264, 85], "900 K": [698, 499, 302, 111]}, "seebeck_coefficient_with_scattering_by_density_of_states_microvolt_per_K": {"300 K": [506, 310, 132, 42], "600 K": [604, 407, 217, 69], "900 K": [657, 459, 265, 88]}, "seebeck_coefficient_by_axis_microvolt_per_K": {"best conducting": {"300 K": [569, 372, 188, 52], "600 K": [660, 462, 267, 88], "900 K": [700, 502, 304, 111]}, "second": {"300 K": [551, 354, 167, 19], "600 K": [625, 427, 231, 47], "900 K": [668, 469, 272, 95]}, "third": {"300 K": [552, 354, 166, 47], "600 K": [638, 440, 247, 93], "900 K": [707, 510, 316, 164]}}, "conductivity_over_relaxation_time_1e18_per_ohm_m_s": {"300 K": [0.04, 0.4, 4.0, 34], "600 K": [0.037, 0.37, 3.6, 32], "900 K": [0.034, 0.34, 3.3, 29]}, "conductivity_over_relaxation_time_by_axis_1e18_per_ohm_m_s": {"best conducting": {"300 K": [0.1, 1.0, 10, 93], "600 K": [0.098, 0.98, 9.7, 87], "900 K": [0.091, 0.91, 9.0, 79]}, "second": {"300 K": [0.014, 0.14, 1.3, 7.2], "600 K": [0.011, 0.11, 1.0, 6.1], "900 K": [0.0083, 0.083, 0.8, 5.4]}, "third": {"300 K": [0.0025, 0.025, 0.24, 1.5], "600 K": [0.002, 0.02, 0.19, 1.4], "900 K": [0.0018, 0.017, 0.17, 1.5]}}, "fermi_level_below_the_valence_band_top_eV": {"300 K": [-0.1, -0.04, 0.03, 0.18], "600 K": [-0.27, -0.15, -0.02, 0.17], "900 K": [-0.45, -0.27, -0.09, 0.16]}, "conductivity_mass_in_electron_masses": {"300 K": [0.7, 0.7, 0.71, 0.83], "600 K": [0.76, 0.76, 0.77, 0.89], "900 K": [0.84, 0.84, 0.85, 0.98]}, "seebeck_mass_in_electron_masses": {"300 K": [1.8, 1.8, 1.8, 1.7], "600 K": [1.8, 1.8, 1.8, 1.5], "900 K": [1.6, 1.6, 1.6, 1.4]}, "highest_power_factor_over_relaxation_time_1e10_W_per_m_K2_s": {"300 K": 15, "600 K": 33, "900 K": 44}, "doping_at_that_power_factor_per_cm3": {"300 K": 3e+20, "600 K": 4e+20, "900 K": 4e+20}, "seebeck_coefficient_at_that_power_factor_microvolt_per_K": {"300 K": 122, "600 K": 163, "900 K": 177}, "gap_of_these_bands_eV": 1.85}, "structure": {"cell": {"a": 12.078, "b": 3.847, "c": 5.948, "beta": 113.59}, "sites": [["In", "4i", 0.227, 0, 0.2445], ["Se", "4i", 0.4064, 0, 0.6829], ["F", "4i", 0.1838, 0, 0.8629]], "relaxed_in": "r²SCAN+rVV10", "starting_structure": "a calculated one from the Alexandria database"}, "ground_state": {"method": "r²SCAN+rVV10", "program": "dft", "energy_above_hull_meV_per_atom": 38, "magnetic_order": "none"}, "notes_on_the_results": {"notes": ["The bands are r²SCAN's, corrected by a fit to HSE06's own levels at 65 k-points. Near the edges the fit misses a point that is left out of it by about 1 meV, on average.", "The bands have a gap of 1.85 eV, against a gap of 1.40 eV in r²SCAN with spin–orbit coupling.", "Within 0.3 eV of their top, the valence bands have maxima at the zone-boundary point k = (1, 0, 0) (one valley). Here k is in the reciprocal axes of the conventional cell. Valleys with a barrier of under 15 meV between them count as one.", "The values without an axis are for grains of all orientations side by side. In so low a symmetry the axes are the conductivity's principal ones, which are found anew at each doping and temperature. It can conduct under 5% as well along the third as it does at best, so the coefficient there is of little use.", "The remaining notes are on the crystal's structure and ground state.", "The crystal's relaxation began in space group P-1 with 6 atoms in the primitive cell, and ended within 0.03 Å of the higher symmetry of space group C2/m."]}, "run_times": {"this_property": ["r²SCAN single point (6 atoms, 80 k-points): 7 s on 4 vCPUs (AMD EPYC).", "r²SCAN single point (6 atoms, 360 k-points): 3 s on one H100 GPU.", "r²SCAN single point with band energies (6 atoms, 80 k-points, bands at 250 k-points): 10 s on 16 vCPUs (AMD EPYC).", "r²SCAN single point with band energies, 3 runs (6 atoms, 80 k-points): from 7 s (bands at 15 k-points) to 11 s (bands at 29 k-points) on 4 vCPUs (Intel Xeon), summing to 26 s.", "r²SCAN+SOC single point with band energies, 6 runs (6 atoms, 80 k-points): from 5 s (bands at 23 k-points) to 21 s (bands at 182 k-points) on 16 vCPUs (AMD EPYC), summing to 71 s.", "Gaussian-process model of a hybrid's correction to the bands, 3 runs: 1 to 2 s each on 4 vCPUs (Intel Xeon), summing to 5 s.", "HSE06+SOC single point with band energies, 2 runs (6 atoms, 45 k-points, light settings): 32 s (bands at 23 k-points) and 45 s (bands at 19 k-points) on 16 vCPUs (AMD EPYC).", "BoltzTraP2, band interpolation and Boltzmann transport (6 atoms, 4 bands, 673 irreducible k-points): 13 s on 4 vCPUs (Intel Xeon).", "BoltzTraP2, band interpolation and search for valleys (6 atoms, 4 bands, 673 irreducible k-points): 10 s on 4 vCPUs (Intel Xeon).", "Together these used 46 vCPU-minutes and 3 s of an H100."]}}